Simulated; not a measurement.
{"formula": "YIr2P", "space_group": "I4_1/amd", "property": "Mössbauer parameters", "of": {"nucleus": "193Ir"}, "method": {"name": "r²SCAN", "program": "dft", "known_error": "These runs use's own PAW data, which differ from the ground state's."}, "notes": ["Spin–orbit coupling is left out, which can move the gradients at and beside Ir. In our tests it moved some heavy elements' by next to nothing, and Bi's in Bi₂Se₃ by over half.", "Where the asymmetry is near 1, the signs and Vzz's axis say little."], "values": {"sites": {"Ir1": {"isomer_shift_mm_per_s": -0.56, "quadrupole_splitting_mm_per_s": -0.38, "Vzz_1e21_V_per_m2": -2.49, "asymmetry": 0, "Vzz_axis": "along c"}, "Ir2": {"isomer_shift_mm_per_s": -0.71, "quadrupole_splitting_mm_per_s": -0.15, "Vzz_1e21_V_per_m2": -0.95, "asymmetry": 0, "Vzz_axis": "along c"}, "Ir3": {"isomer_shift_mm_per_s": 1.66, "quadrupole_splitting_mm_per_s": 4.07, "Vzz_1e21_V_per_m2": 22.9, "asymmetry": 0.99}}, "mean_isomer_shift_mm_per_s": 0.52}, "structure": {"origin_choice": 2, "cell": {"a": 3.966, "c": 35.092}, "sites": [["Y", "8e", 0, 0.25, 0.0503], ["Ir", "4a", 0, 0.75, 0.125], ["Ir", "4b", 0, 0.25, 0.375], ["Ir", "8e", 0, 0.25, 0.2272], ["P", "8e", 0, 0.25, 0.1633]], "relaxed_in": "r²SCAN", "starting_structure": "a calculated one, made by putting other elements into a structure from the Materials Project or the Crystallography Open Database and relaxing it with the learned potential PET-OMat"}, "ground_state": {"method": "r²SCAN", "program": "dft", "energy_above_hull_meV_per_atom": 0, "magnetic_order": "none"}, "notes_on_the_results": {"notes": ["The parameters are for atoms at rest. Velocities are for the γ ray of 73 keV. The splitting has the sign of eQVzz, for the ground level's tabulated quadrupole moment Q of +751 mb (Stone, IAEA, INDC(NDS)-0833, 2021). A site's number counts its element's sites in the structure's order.", "At Ir3 the asymmetry is so near 1 that the quadrupole splitting and Vzz have no sign.", "By Löwdin's projections in the DFT code, Ir1's d orbitals hold 8.08 electrons, and dxy + dx²−y² − (dxz + dyz)/2 − dz² is −0.16, with z along the axis of Vzz; Ir2's d orbitals hold 8.10 electrons, and dxy + dx²−y² − (dxz + dyz)/2 − dz² is −0.18, with z along the axis of Vzz; Ir3's d orbitals hold 8.11 electrons, and dxy + dx²−y² − (dxz + dyz)/2 − dz² is −0.27, with z along the axis of Vzz. These counts move charge from anions to cations, so they compare only between sites with like neighbours, and to about 0.03 electron. A positive imbalance makes Vzz more positive, but uneven p orbitals, which aren't counted, often outweigh it.", "The isomer shift is against Ir metal, from the density at the nucleus by a straight line that is fitted to the measured shifts of 7 sites. So few sites make the known error itself unsure, and five of them are complex ions, which we calculated in salts of our own choice."]}, "run_times": {"this_property": ["r²SCAN single point with electric field gradients (16 atoms, 676 k-points): 1.8 min on 4 vCPUs (Intel Xeon).", "r²SCAN single point with electric field gradients on a coarser k-mesh as a check (16 atoms, 324 k-points): 23 s on 4 vCPUs (Intel Xeon).", "r²SCAN single point (16 atoms, 324 k-points): 53 s on 4 vCPUs (AMD EPYC).", "Together these used 12 vCPU-minutes."]}}